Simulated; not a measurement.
{"formula": "BaV2O6", "space_group": "C222", "property": "spin–orbit splittings at the band edges", "method": {"name": "r²SCAN with spin–orbit coupling", "program": "dft", "known_error": "In our tests on 11 semiconductors with no atom heavier than tellurium, r²SCAN's split-off energies were typically 5% under the measured ones (in Carrier and Wei, arXiv:cond-mat/0403409), while its gaps are usually too narrow, and its spin splittings have had only one test against measurement (Sakano et al., arXiv:1205.3005)."}, "notes": ["The bands, and so the gap, were made self-consistent with spin–orbit coupling, with no atom moved.", "Coordinates of k are in the reciprocal axes of the conventional cell.", "The remaining notes are on the crystal's structure and ground state.", "In our tests on thirteen oxides of pentavalent V, the gap in r²SCAN was from 13% narrower than the measured one to 30% wider, and more often wider."], "caution": "The crystal's structure or ground state is in some doubt; see the notes after the results.", "values": {"r²SCAN_gap_without_the_coupling_eV": 3.15, "r²SCAN_gap_with_the_coupling_eV": 3.14, "valence_top_at": "near k = (0, 0.96, 0)", "conduction_bottom_at": "near k = (0, 1, 0.49)", "valence_spin_splitting_meV": 0, "valence_spin_splitting_coefficient_α_eV_Å": "under 0.05", "conduction_spin_splitting_meV": 0, "conduction_spin_splitting_coefficient_α_eV_Å": "under 0.05"}, "structure": {"cell": {"a": 8.479, "b": 12.665, "c": 7.929}, "sites": [["Ba", "2a", 0, 0, 0], ["Ba", "4h", 0, 0.1638, 0.5], ["V", "4k", 0.25, 0.25, 0.9345], ["V", "8l", 0.176, 0.4265, 0.2599], ["O", "4j", 0, 0.5, 0.2469], ["O", "8l", 0.094, 0.2257, 0.8178], ["O", "8l", 0.1671, 0.0009, 0.7005], ["O", "8l", 0.1686, 0.3401, 0.4122], ["O", "8l", 0.2242, 0.3668, 0.0613]], "relaxed_in": "r²SCAN", "starting_structure": "a calculated one from the Materials Project"}, "ground_state": {"method": "r²SCAN", "program": "dft", "energy_above_hull_meV_per_atom": 0, "magnetic_order": "none"}, "notes_on_the_results": {"notes": ["Without the coupling, neither edge is a threefold level that lies clear of the other bands, so no split-off energy is given.", "Spins at the valence edge: the band's two branches lie within 1 meV of each other. Near the zone-boundary point k = (0, 1, 0) they have no splitting that is linear in k, or one with a coefficient under 0.05 eV Å.", "Spins at the conduction edge: the band's two branches lie within 1 meV of each other. Near the zone-boundary point k = (0, 1, 0.5) they have no splitting that is linear in k, or one with a coefficient under 0.05 eV Å.", "The remaining notes are on the crystal's structure and ground state.", "Only estimates put some other structures of this formula higher, so one may still be lower. They rest partly on a stored DFT result in the DFT code's r²SCAN+rVV10, shifted by a fit to the scale of the DFT code's r²SCAN, and partly on a structure that a learned potential relaxed, and DFT didn't."]}, "run_times": {"this_property": ["r²SCAN+SOC single point with band energies (27 atoms, 3×3×3 k-mesh, with a search for the band edges): 16 min on 16 vCPUs (AMD EPYC)."]}}